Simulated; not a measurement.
{"formula": "MnPt3", "space_group": "I4/mmm", "property": "optical response and colour of a metal", "method": {"name": "r²SCAN", "program": "dft", "known_error": "In our tests on 21 metals, its reflectance near 633 nm missed the measured one by 4 percentage points in the median, but by 19 to 28 in copper, TiN and AuAl₂, and in an earlier test by 38 in VN."}, "notes": ["The spectrum is that of independent particles, without local fields or spin–orbit coupling. The free electrons' damping isn't calculated, but taken as 0.1 eV. The transitions between bands are smeared by 0.1 eV, and their lifetimes, which would smooth peaks and dips, are left out.", "A reflectance is a flat surface's at normal incidence, and the colour is that of its mirror reflection in daylight. They and ε are means over polarisations. The film is free-standing and has that mean ε, and the sunlight is AM1.5G. The sphere is far smaller than the wavelength, and a value for a range is a mean over photon energy. The dip is the lowest clear local minimum from 390 to 750 nm, and its place is only rough.", "These are the figures of the magnetic order that is given, and can change much with that order. The plasma energy and colour can be far off if the moments are false.", "The lowest plasmon is taken as the first energy at which ε₁ rises through zero with an ε₂ under 2, or under 5 if that zero is sharp.", "The remaining notes are on the crystal's structure and ground state.", "r²SCAN can give a metal moments that are too large, or that the real one lacks, and can choose the wrong order."], "structure": {"cell": {"a": 3.908, "c": 7.868}, "sites": [["Mn", "2a", 0, 0, 0], ["Pt", "2b", 0, 0, 0.5], ["Pt", "4d", 0, 0.5, 0.25]], "relaxed_in": "r²SCAN", "starting_structure": "a calculated one from the Alexandria database"}, "values": {"unscreened_plasma_energy_of_free_electrons_eV": 4.13, "least_unscreened_plasma_energy_over_polarisations_eV": 3.71, "polarisation_of_plasmon_and_onset": "across c", "lowest_plasmon_eV": null, "interband_onset_eV": null, "reflectance_percent": {"450 nm": 66, "550 nm": 65, "633 nm": 63, "650 nm": 63}, "permittivity_at_633_nm": {"ε1": -4.1, "ε2": 30}, "dip_in_reflectance": {"wavelength_nm": 610, "reflectance_percent": 62}, "interband_ε2": {"0.5 eV": 115, "0.75 eV": 63, "1 eV": 41, "1.25 eV": 38, "1.5 eV": 40, "2 eV": 30, "3 eV": 14, "5 eV": 5.1}, "plasmonic_quality_−ε1/ε2_at_633_nm": 0.14, "colour_CIELAB": {"L*": 84, "a*": -2, "b*": -1, "C*": 2}, "sunlight_absorbed_by_an_opaque_piece_percent": 33, "daylight_through_a_10_nm_film_percent": 13, "width_of_hyperbolic_range_eV": 0.0, "absorption_of_a_small_sphere_in_water_um2_per_um3": {"400 to 700 nm": 11, "700 to 1350 nm": 3.6}, "mean_interband_ε2_from_800_to_2500_nm": 53}, "ground_state": {"method": "r²SCAN", "program": "dft", "energy_above_hull_meV_per_atom": 78, "magnetic_order": "antiferromagnetic"}, "notes_on_the_results": {"notes": ["The free electrons' plasma energy is 4.13 eV (4.3 across c and 3.7 along c). The plasmon is given for light polarised across c, where the crystal conducts best. That polarisation's ε₁ first rises through zero at 7.19 eV, but with an ε₂ of 3.8 that is too damped to count as a plasmon. With such a loss a zero counts only if its width is under a fifth of its energy, and this one's width is more than that energy. That polarisation has no plasmon up to 24 eV.", "For light polarised across c, the ε₂ of the transitions between bands is already over 1 at 0.3 eV, the lowest energy that is looked at, so no onset is given.", "At 633 nm, depending on the polarisation, it reflects 62% across c and 64% along c, a contrast of 2 points.", "The absorption of a small sphere of it in water has no strong, clear peak between 0.5 and 5 eV, but rises to 104 μm² per μm³ by 5 eV. The sphere's plasmon needs ε₁ near −3.5 and a small ε₂.", "From 6.43 eV to 7.18 eV, ε₁ is negative for one polarisation and positive for another, and that is the widest of several such stretches. But to count as hyperbolic it has to be larger in size than ε₂ in both, and no such range is 0.05 eV wide. Within that stretch it comes nearest at 6.60 eV, where ε is −1.1 + 4.1i across c and 0.30 + 4.2i along c.", "The remaining notes are on the crystal's structure and ground state.", "The crystal lies 78 meV per atom above another structure of this formula, a measured one (COD 1523341) in space group Pm-3m."]}, "run_times": {"this_property": ["r²SCAN single point with independent-particle optics (8 atoms, 810 k-points, 405-point k-mesh for the optics, 149 bands, k·p interpolation between the k-points, spin-polarised): 3.6 min on 4 vCPUs (AMD EPYC)."]}}